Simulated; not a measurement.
{"formula": "Hf4AuSi4", "space_group": "C2/m", "property": "electric field gradients and quadrupole couplings", "method": {"name": "r²SCAN", "program": "our DFT code", "known_error": "These runs use's own PAW data, which differ from the ground state's."}, "notes": ["The gradients are for atoms at rest. Vzz is the tensor's principal value of largest size. A coupling is the size of eQVzz/h, for the isotope's tabulated quadrupole moment Q (Stone, IAEA, INDC(NDS)-0833, 2021). A site's number counts its element's sites in the structure's order.", "Spin–orbit coupling is left out, which can move the gradients at and beside Hf and Au. In our tests it moved some heavy elements' by next to nothing, and Bi's in Bi₂Se₃ by over half."], "caution": "Some of these results are doubtful; see the notes after them.", "structure": {"cell": {"a": 9.756, "b": 3.799, "c": 8.813, "beta": 110.73}, "sites": [["Hf", "4i", 0.1072, 0, 0.3836], ["Hf", "4i", 0.2463, 0, 0.8376], ["Au", "2a", 0, 0, 0], ["Si", "4i", 0.3833, 0, 0.3887], ["Si", "4i", 0.4579, 0, 0.1606]], "relaxed_in": "r²SCAN", "starting_structure": "a guess, made by putting other elements into another crystal's structure, and relaxing or resizing it with learned potentials"}, "values": {"sites": {"Hf1": {"Vzz_1e21_V_per_m2": -8.82, "asymmetry": 0.07, "isotope": "177Hf", "quadrupole_coupling_size_MHz": 719, "highest_NQR_line_MHz": 154}, "Hf2": {"Vzz_1e21_V_per_m2": -3.71, "asymmetry": 0.49, "isotope": "177Hf", "quadrupole_coupling_size_MHz": 302, "highest_NQR_line_MHz": 63.2}, "Au": {"Vzz_1e21_V_per_m2": -10.2, "asymmetry": 0.88, "Vzz_axis": "at 89° to its shortest bond (to Si)", "isotope": "197Au", "quadrupole_coupling_size_MHz": 135, "highest_NQR_line_MHz": 75.7}, "Si1": {"Vzz_1e21_V_per_m2": -1.53, "asymmetry": 0.08}, "Si2": {"Vzz_1e21_V_per_m2": 3.72, "asymmetry": 0.51}}}, "ground_state": {"method": "r²SCAN", "program": "our DFT code", "energy_above_hull_meV_per_atom": 12, "magnetic_order": "none"}, "repeats": [{"of": "a calculation of field gradients", "report": ["Electric field gradients at Au, by VASP in r²SCAN, for the crystal at rest. Vzz is the tensor's principal value of largest size, in 10²¹ V/m², and η its asymmetry. C_Q is the size of eQVzz/h, for ¹⁹⁷Au, which has spin 3/2 and Q = +547 mb. Every atom is held where it was in our DFT code's calculation of the field gradients.", "Au: Vzz = +8.42 at 50° to its shortest bond (to Si) and η = 0.57, so ¹⁹⁷Au has C_Q = 111 MHz and its NQR line at 58.6 MHz.", "Vzz at other sites: Hf1 −8.66, Hf2 −3.82, Si1 −1.42, Si2 +3.52.", "Spin–orbit coupling is left out, which can move the gradients at and beside Hf and Au.", "The number of sites follows from the structure, which the repeat holds, so it isn't checked.", "In our repeats of about 150 crystals, VASP's gradients of over 10²¹ V/m² at Os to Hg differed in size from those of our DFT code by a median 19%, and were the larger four times in five."]}], "notes_on_the_results": {"notes": ["By Löwdin's projections in our DFT code, Au's d orbitals hold 9.47 electrons, and dxy + dx²−y² − (dxz + dyz)/2 − dz² is −0.08, with z along the axis of Vzz. These counts move charge from anions to cations, so they compare only between sites with like neighbours, and to about 0.03 electron. A positive imbalance makes Vzz more positive, but uneven p orbitals, which aren't counted, often outweigh it.", "The gradient at Au is less sure than the known error says. Those of linear gold(I) were 11 to 38% too small, and those of square-planar gold(III) up to 1.9 mm/s off, most of all where the measured one is near zero.", "At Hf1, Hf2, Si1 and Si2, a coarser mesh of k-points may change the gradient by up to a quarter, or by 0.04 × 10²¹ V/m² where it is small.", "Where the asymmetry is near 1, Vzz's sign and axis say little."]}, "run_times": {"this_property": ["Our DFT code, r²SCAN single point with electric field gradients (9 atoms, 2,904 k-points): 62 s on 16 vCPUs (Intel Xeon).", "Our DFT code, r²SCAN single point with electric field gradients on a coarser k-mesh as a check (9 atoms, 1,296 k-points): 65 s on 4 vCPUs (Intel Xeon).", "Our DFT code, r²SCAN single point (9 atoms, 675 k-points): 18 s on 16 vCPUs (AMD EPYC).", "Together these used 26 vCPU-minutes."]}}